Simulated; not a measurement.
{"formula": "RhPdSn2", "space_group": "Pmc2_1", "property": "electric field gradients and quadrupole couplings", "method": {"name": "r²SCAN", "program": "our DFT code", "known_error": "In our tests on 74 crystals, 83 quadrupole couplings of various elements lay typically 10% from the measured ones, and within 25% four times in five, though small ones can be far off."}, "notes": ["The gradients are for atoms at rest. Vzz is the tensor's principal value of largest size. A coupling is the size of eQVzz/h, for the isotope's tabulated quadrupole moment Q (Stone, IAEA, INDC(NDS)-0833, 2021). A site's number counts its element's sites in the structure's order.", "Spin–orbit coupling is left out, which can move the gradients at and beside Sn. In our tests it moved some heavy elements' by next to nothing, and Bi's in Bi₂Se₃ by over half.", "The gradient at Pd is what is left of large parts that cancel. In our repeats of gradients over 0.3 × 10²¹ V/m² that passed our other checks, our DFT code's and VASP's sizes differed by over a quarter at 3 of 36 sites of Pd and 12 of 55 of Pt."], "caution": "Some of these results are doubtful; see the notes after them.", "structure": {"cell": {"a": 3.926, "b": 6.585, "c": 5.887}, "sites": [["Rh", "2a", 0, 0.0438, 0], ["Pd", "2b", 0.5, 0.4473, 0.0157], ["Sn", "2a", 0, 0.3315, 0.312], ["Sn", "2b", 0.5, 0.1525, 0.7086]], "relaxed_in": "r²SCAN", "starting_structure": "a guess, made by putting other elements into another crystal's structure, and relaxing or resizing it with learned potentials"}, "values": {"sites": {"Rh": {"Vzz_1e21_V_per_m2": 2.95, "asymmetry": 0.38}, "Pd": {"Vzz_1e21_V_per_m2": 3.73, "asymmetry": 0.84, "Vzz_axis": "along a", "isotope": "105Pd", "quadrupole_coupling_size_MHz": 59.5, "highest_NQR_line_MHz": 16.1}, "Sn1": {"Vzz_1e21_V_per_m2": -7.84, "asymmetry": 0.2}, "Sn2": {"Vzz_1e21_V_per_m2": 13.8, "asymmetry": 0.07}}}, "ground_state": {"method": "r²SCAN", "program": "our DFT code", "energy_above_hull_meV_per_atom": 0, "magnetic_order": "none"}, "notes_on_the_results": {"notes": ["By Löwdin's projections, Pd's d orbitals hold 9.33 electrons, and dxy + dx²−y² − (dxz + dyz)/2 − dz² is −0.01, with z along the axis of Vzz. These counts move charge from anions to cations, so they compare only between sites with like neighbours, and to about 0.03 electron. A positive imbalance makes Vzz more positive, but uneven p orbitals, which aren't counted, often outweigh it.", "At Rh, Sn1 and Sn2, a coarser mesh of k-points may change the gradient by up to a quarter, or by 0.04 × 10²¹ V/m² where it is small.", "Where the asymmetry is near 1, Vzz's sign and axis say little."]}, "run_times": {"this_property": ["Our DFT code, r²SCAN single point with electric field gradients, 2 runs (8 atoms): 19 s (1,232 k-points) and 38 s (2,520 k-points) on 16 vCPUs (AMD EPYC).", "Our DFT code, r²SCAN single point (8 atoms, 540 k-points): 46 s on 4 vCPUs (AMD EPYC).", "Together these used 18 vCPU-minutes."]}}